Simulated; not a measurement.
{"formula": "CuNiSnO4", "space_group": "Imma", "property": "magnetic ground state among collinear orders", "method": {"name": "r²SCAN+U (U = 3 eV on Cu and 2.4 eV on Ni)", "program": "dft", "known_error": "On oxides and halides with a U in our tests, it told rightly whether a magnet has a net moment or is an antiferromagnet in 158 of 184, missed measured ordered moments by 0.3 μB on average, and gave an order to 10 of 11 that really have none. Its competing phases and elements may have used any of our builds. Put on one zero, their energies agreed within 0.13 meV per atom in nine of ten, but about one magnetic run in fifty ended in another state."}, "notes": ["The moments are spins alone, and a site's is that within a sphere whose radius is about 0.4 of its atom's shortest bond.", "A label such as O1 counts that element's sites, in the structure's order.", "The values with spin–orbit coupling rest on a further run, with no atom moved and the spins started along c. All the others leave it out.", "In our tests on ten oxides and oxychlorides of divalent Cu, the gap in r²SCAN with a U missed measured ones by 0.4 eV on average, and was from 1.0 too narrow to 0.4 too wide.", "Where Cu is beyond divalent, the gap and the moments can be false: r²SCAN with a U gave both to LaCuO₃, whose films are paramagnetic metals (Wang et al., arXiv:2504.07369, 2025)."], "caution": "Some of these results are doubtful; see the notes after them.", "values": {"magnetic_order": "antiferromagnetic", "kind_of_order_is_decided_in_this_method": true, "net_moment_μB_per_formula_unit": 0.0, "site_moments_μB": {"Cu": [0.73, -0.73], "Ni": [1.68, -1.68], "O1": [0.12, -0.12]}, "with_spin_orbit": {"sizes_of_spin_moments_μB": {"Cu": 0.73, "Ni": 1.68}}, "without_it_on_the_same_k_points": {"sizes_of_spin_moments_μB": {"Cu": 0.73, "Ni": 1.68}}, "list_of_orders": [{"order": "the ground state's order (spins opposed in none of the Ni–Ni pairs at 3.06 Å, none of the Cu–Cu pairs at 3.50 Å, all of the Cu–Ni pairs at 3.56 Å and none at 3.62 Å)", "energy_meV_per_magnetic_atom": -20}, {"order": "spins opposed in none of the Ni–Ni pairs at 3.06 Å, all of the Cu–Cu pairs at 3.50 Å, all of the Cu–Ni pairs at 3.56 Å and half at 3.62 Å", "energy_meV_per_magnetic_atom": -16.3}, {"order": "Cu opposed to Ni (spins opposed in none of the Ni–Ni pairs at 3.06 Å, none of the Cu–Cu pairs at 3.50 Å, all of the Cu–Ni pairs at 3.56 Å and all at 3.62 Å)", "energy_meV_per_magnetic_atom": -14.0}, {"order": "spins opposed in all of the Ni–Ni pairs at 3.06 Å, all of the Cu–Cu pairs at 3.50 Å, half of the Cu–Ni pairs at 3.56 Å and half at 3.62 Å", "energy_meV_per_magnetic_atom": -8.6}, {"order": "parallel spins", "energy_meV_per_magnetic_atom": 0}]}, "structure": {"cell": {"a": 6.118, "b": 6.34, "c": 8.102}, "sites": [["Cu", "4e", 0, 0.25, 0.6439], ["Ni", "4c", 0.25, 0.25, 0.25], ["Sn", "4a", 0, 0, 0], ["O", "8h", 0, 0.0294, 0.2508], ["O", "8i", 0.2237, 0.25, -0.0066]], "relaxed_in": "r²SCAN+U (U = 3 eV on Cu and 2.4 eV on Ni)", "starting_structure": "a calculated one from the Alexandria database"}, "ground_state": {"method": "r²SCAN+U", "program": "dft", "energy_above_hull_meV_per_atom": 87}, "notes_on_the_results": {"notes": ["By their coarse meshes of k-points, the list's energies can be several meV off.", "Spins are parallel out to 3.51 Å, and opposed in all of the Cu–Ni pairs at 3.54 Å and in none at 3.62 Å. The spins form alternating (210) layers, 1.4 Å apart.", "This is the lowest state found from 14 collinear starts. The list's distances and energies, per Cu or Ni atom, are from rougher runs with fewer k-points, on the structure relaxed from parallel spins. With the two compared states relaxed and with the full k-points, this state lies 21 meV per Cu or Ni atom below parallel spins. The list leaves out further states, from −13.3 up.", "The electrons with a U may settle in several states, and this is the lowest that a search found in this cell. A run that starts from free atoms' orbitals, with high parallel spins, ends instead in another insulating state. That lies 5 meV per atom above the lowest state that a search of the orbitals finds, with both on a starting guess that a learned potential had relaxed and DFT hadn't."]}}